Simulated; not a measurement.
{"formula": "Sr2Pt(OH)8", "space_group": "P2_1/c", "property": "point defect", "of": {"defect": "Pt on Sr's site"}, "method": {"name": "r²SCAN supercell at one k-point, searched from several starting structures in PBEsol, corrected for its size, and set against HSE06's band edges", "program": "VASP 6.6.1, with our DFT code for the band edges and the permittivity, and pydefect 0.10.1 for the correction"}, "notes": ["Charges from +4 to −2 were calculated, in a supercell of 114 atoms whose images lie 10.0 Å apart. There, at one mean-value k-point, away from Γ, VASP relaxed 26 defect structures with PBEsol, and then, with r²SCAN, the best at each charge that the defect held. A relaxation stops, often at its first step in the second functional, once it is predicted to gain under 4 meV more in the first or 8 meV in the second, and that gain is counted. One that runs out of steps may have up to 50 meV left. The size correction (after Kumagai and Oba) uses a static permittivity of 6.8 to 9.0 by axis.", "The band edges are HSE06's, by our DFT code, 4.6 eV apart. Aligned by the mean electrostatic potential, HSE06's valence-band top lies 1.00 eV below r²SCAN's, and its conduction-band bottom 0.54 eV above r²SCAN's, whose gap is 3.03 eV with the supercell's settings. These values leave out spin–orbit coupling, which narrows the ground state's gap by 0.02 eV. Unless it is said below, a deep level stays put while those edges move, so its depth changes by that edge's shift.", "Only the nearest neighbours are listed, so longer bonds may be left out.", "The remaining notes are on the crystal's structure and ground state.", "In our tests on compounds of Rh, Ir, Pd, Pt or Au with oxygen or a halogen, the gap in r²SCAN was typically 30 to 50% narrower than HSE06's, which may itself be too wide."], "caution": "Some of these results are doubtful; see the notes after them.", "values": {"stable_charges": null, "transition_levels": null, "formation_energy_with_fermi_level_at_valence_band_top_eV": null, "formation_energy_with_fermi_level_in_mid_gap_eV": null}, "structure": {"cell": {"a": 5.973, "b": 11.013, "c": 5.987, "beta": 113.07}, "sites": [["Sr", "4e", 0.2726, 0.1277, 0.6049], ["Pt", "2a", 0, 0, 0], ["O", "4e", 0.0173, 0.1691, 0.8747], ["O", "4e", 0.118, 0.5616, 0.2478], ["O", "4e", 0.3471, 0.0263, 0.2354], ["O", "4e", 0.4423, 0.7298, 0.4725], ["H", "4e", 0.1471, 0.6924, 0.734], ["H", "4e", 0.2398, 0.6253, 0.3354], ["H", "4e", 0.3643, 0.7396, 0.0751], ["H", "4e", 0.4106, 0.0872, 0.1586]], "relaxed_in": "r²SCAN", "starting_structure": "a calculated one from the Materials Project"}, "ground_state": {"method": "r²SCAN", "program": "our DFT code", "energy_above_hull_meV_per_atom": 0, "magnetic_order": "none"}, "notes_on_the_results": {"notes": ["The defect's levels aren't settled, since at a charge of +4, +3, +2, +1, 0 and −2 a run didn't finish or didn't settle.", "The study goes on without counting those runs of the defect, so none of the numbers below is settled. That leaves no calculated state at a charge of +4, +3 and −2, though one there may be stable. It may lie far lower, so any formation energy below may be far too high, and any charge beyond those that were calculated is a guess. The perfect crystal itself may gain by the distortion that one of the defect's states sets off. As the Fermi level rises through the gap, the defect's charge goes from +2 to +1, then 0, then −1. (+2/+1) lies 0.89 eV above the valence-band top and 3.68 eV below the conduction-band bottom. (+1/0) lies 1.77 eV above the valence-band top and 2.80 eV below the conduction-band bottom. (0/−1) lies 3.30 eV above the valence-band top and 1.28 eV below the conduction-band bottom.", "At a charge of +2, it has 6 O at 2.00 to 2.10 Å and 2 H at 2.33 to 2.45 Å, where Sr had 8 O at 2.49 to 2.75 Å and 3 H at 2.69 to 3.04 Å (of which 2 O are now 3.56 to 3.63 Å away and 1 H is now 3.69 Å away), and lies 0.8 Å off the site, and one H atom has moved 1.9 Å towards the defect's site. At a charge of +1, with one unpaired electron and 68% of the atoms' spin on one Pt, it has 6 O at 2.01 to 2.71 Å and 2 H at 2.37 to 2.41 Å, where Sr had 8 O at 2.49 to 2.75 Å and 3 H at 2.69 to 3.04 Å (of which 2 O are now 3.41 to 3.46 Å away and 1 H is now 3.43 Å away), and lies 0.6 Å off the site, and one H atom has moved 1.5 Å towards the defect's site. At a charge of 0, it has 4 O at 2.02 to 2.11 Å and 4 H at 2.20 to 3.07 Å, where Sr had 8 O at 2.49 to 2.75 Å and 3 H at 2.69 to 3.04 Å (of which 4 O are now 3.14 to 3.76 Å away), and lies 1.2 Å off the site, and one H atom has moved 1.3 Å towards the defect's site. At a charge of −1, with one unpaired electron and 66% of the atoms' spin on one Pt, it has 4 O at 2.03 to 2.09 Å and 4 H at 2.09 to 3.07 Å, where Sr had 8 O at 2.49 to 2.75 Å and 3 H at 2.69 to 3.04 Å (of which 4 O are now 3.23 to 3.77 Å away), and lies 1.3 Å off the site, and 2 H atoms have moved 1.0 to 1.2 Å towards the defect's site.", "Formation energy, not settled: 2.53 eV with the Fermi level in mid-gap (−0.13 eV at the valence-band top and 1.26 eV at the conduction-band bottom), under the conditions of growth that favour the defect most, with chemical potentials, counted from the elements at 0 K, of 0.00 eV for Pt and −5.80 eV for Sr, in equilibrium with elemental Pt and solid SrPt(OH)₆ (structure by analogy). Under the conditions that favour it least, it costs 0.71 eV more. Where the energy is below zero, the defect would form until it had moved the Fermi level.", "At a charge of +1 the defect can capture an electron from the conduction-band bottom, which frees 2.80 eV. Its luminescence isn't settled, since its levels aren't, so these numbers are only for information. The atoms then move, by 11.2 amu^½ Å in mass-weighted distance, and give 1.15 eV to phonons, so the emission peaks at 1.65 eV. Of that relaxation, 0.34 eV is the correction for the cell's size, mostly for the ions' polarisation beyond it. The motion and its forces are only those within the cell. By the forces that set off that motion, the phonons' mean energy is 60 meV, and so the Huang–Rhys factor is 19. That makes the band 0.62 eV wide at half its height in the cold, and 0.68 eV at 300 K. The two states' parabolas cross 0.59 eV up, which is the classical barrier to capture without light. Any error in HSE06's gap passes into these energies.", "At a charge of +4, +3, +2, +1, 0 and −2 at least one starting structure didn't settle, or rearranged the whole cell, and is left out. Where Pt has a partly filled d or f shell, its levels are less sure, since r²SCAN misplaces such a shell."], "on_the_method": {"known_error": "This sort of defect wasn't checked systematically, but donors' levels deeper than 0.1 eV were 0.4 eV from measured ones on average, and anion vacancies' 0.6 eV; formation energies were 0.5 eV off for Schottky and Frenkel pairs, nearly all in halides, and a like calculation of neutral oxygen vacancies was 0.8 eV off."}}, "run_times": {"this_property": ["Our DFT code, r²SCAN single point (38 atoms, 24 k-points): 15 s on 4 vCPUs (Intel Xeon).", "Our DFT code, HSE06 single point with band energies (38 atoms, 18 k-points, bands at 4 k-points): 2.6 min on 16 vCPUs (Intel Xeon).", "Our DFT code, r²SCAN single point with band energies (38 atoms, 60 k-points, bands at 4 k-points): 21 s on 16 vCPUs (Intel Xeon).", "Our DFT code, r²SCAN DFPT Γ-point phonons, permittivity and Born charges with their ground state (38 atoms, 24 k-points, further k-points of its own for the field's response): 82 s on 16 vCPUs (Intel Xeon).", "pydefect, finite-size charge corrections, 14 runs: 2 to 3 s each on 4 vCPUs, summing to 35 s.", "Its runs, timed or not, include those on the perfect crystal, and any on an element, but not those behind its hull of competing phases."]}}